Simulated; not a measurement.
{"formula": "Cs2TlCu2Cl7", "space_group": "I4/mmm", "property": "band gap", "method": {"name": "HSE06, without phonons or spin–orbit coupling", "program": "dft", "known_error": "In our tests on 44 magnetic insulators of 3d metals, HSE06 missed the measured gap, mostly an edge of absorption, by 0.7 eV on average, and was usually too wide."}, "notes": ["Spin–orbit coupling, which is left out, may narrow or close this gap.", "In our tests on 202 insulators with thallium, it took 0.15 eV off the gap in the median, and up to 1.0.", "HSE06 with spin–orbit coupling isn't set up here for magnets.", "Coordinates of k are in the reciprocal axes of the conventional cell.", "The remaining notes are on the crystal's structure and ground state.", "r²SCAN binds monovalent Cu in halides too weakly against divalent Cu and the metal, by 0.3 to 0.5 eV for each Cu atom in our tests against measurement. So it makes the real CuCl, CuBr and CuI unstable, and halides with less Cu too stable.", "Without a U, r²SCAN+rVV10 can turn an insulating oxide or halide with moments into a metal.", "r²SCAN+rVV10 can give a metal moments that are too large, or that the real one lacks, and can choose the wrong order."], "structure": {"cell": {"a": 4.924, "c": 25.7}, "sites": [["Cs", "4e", 0, 0, 0.1814], ["Tl", "2a", 0, 0, 0], ["Cu", "4e", 0, 0, 0.4086], ["Cl", "2b", 0, 0, 0.5], ["Cl", "4e", 0, 0, 0.317], ["Cl", "8g", 0, 0.5, 0.0882]], "relaxed_in": "r²SCAN+rVV10", "starting_structure": "a calculated one from the Alexandria database"}, "values": {"band_gap_eV": 0.42, "gap_type": "indirect", "valence_top_at": "zone-boundary point k = (0.5, 0.5, 0)", "conduction_bottom_at": "Γ", "least_direct_gap_eV": 1.52, "least_direct_gap_at": "zone-boundary point k = (0, 0, 1)", "band_gap_with_spin_orbit_eV": null, "sizes_of_the_largest_moments_within_atomic_spheres_μB": {"Cu": 0.69}}, "ground_state": {"method": "r²SCAN+rVV10", "program": "dft", "energy_above_hull_meV_per_atom": 32, "band_gap_eV": 0.0, "band_gap_with_spin_orbit_eV": 0.0, "magnetic_order": "antiferromagnetic"}, "run_times": {"this_property": ["HSE06 single point with band energies, 2 runs (12 atoms, 64 k-points, bands at 3 k-points, spin-polarised): 92 s to 1.9 min each on 16 vCPUs (Intel Xeon).", "HSE06 single point with band energies (12 atoms, 64 k-points, bands at 3 k-points, spin-polarised): 1.7 min on 32 vCPUs (Intel Xeon).", "PBEsol+U single point, 2 runs (12 atoms, 9 k-points, spin-polarised): 9 to 10 s each on 4 vCPUs (Intel Xeon).", "PBEsol+U search for the lowest filling of the orbitals (12 atoms, 9 k-points, spin-polarised, light settings): 54 s on 4 vCPUs (Intel Xeon).", "Together these used 1.9 vCPU-hours."]}}